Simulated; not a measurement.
{"formula": "V3O6(AsO4)", "space_group": "P-4m2", "property": "piezoelectric response", "method": {"name": "r²SCAN+rVV10, from the Berry phases and stresses of strained cells, the Born charges and the vibrations at Γ, at 0 K, with the response to a field in r²SCAN", "program": "dft", "known_error": "In our tests of r²SCAN on three crystals like wurtzite, d₃₃ was 2 to 20% from the measured one, and a soft crystal's coefficients, or those whose electrons' and atoms' parts largely cancel, can be much further off."}, "notes": ["The remaining notes are on the crystal's structure and ground state.", "The gap in r²SCAN+rVV10 is typically 20 to 30% too narrow, by our tests."], "structure": {"cell": {"a": 6.43, "c": 4.169}, "sites": [["V", "1a", 0, 0, 0], ["V", "2g", 0, 0.5, 0.1358], ["As", "1b", 0.5, 0.5, 0], ["O", "2g", 0, 0.5, 0.7573], ["O", "4j", 0.2169, 0, 0.7646], ["O", "4k", 0.2869, 0.5, 0.2358]], "relaxed_in": "r²SCAN+rVV10", "starting_structure": "a calculated one, made by putting other elements into a structure from the Materials Project or the Crystallography Open Database and relaxing it with the learned potential PET-OMat"}, "values": {"largest_longitudinal_e_C_per_m2": null, "largest_longitudinal_d_pC_per_N": null, "largest_shear_d_pC_per_N": null, "size_of_hydrostatic_d_pC_per_N": null, "largest_longitudinal_g_mV_m_per_N": null, "largest_thickness_coupling_k2_percent": null, "largest_shear_thickness_coupling_k2_percent": null, "largest_clamped_film_e31f_C_per_m2": null, "largest_harvesting_figure_GPa": null, "e_C_per_m2": null, "d_pC_per_N": null}, "ground_state": {"method": "r²SCAN+rVV10", "program": "dft", "energy_above_hull_meV_per_atom": 22, "magnetic_order": "none"}, "notes_on_the_results": {"notes": ["No reliable coefficients were found. A vibration at Γ is imaginary, at 66i cm⁻¹, so in r²SCAN+rVV10 the crystal would distort, unless zero-point motion or heat holds it. The response to a strain is given only at a minimum. That vibration's kinetic energy is 100% O. Moving the atoms along the vibration at 66i cm⁻¹ would lower the space group to P-4."]}, "run_times": {"this_property": ["r²SCAN+rVV10 finite-difference Γ-point phonons with their ground state (14 atoms, 90 k-points): 39 s on 16 vCPUs (AMD EPYC).", "r²SCAN DFPT permittivity and Born charges with their ground state (14 atoms, 90 k-points, further k-points of its own for the field's response): 14 s on 16 vCPUs (AMD EPYC).", "Together these used 14 vCPU-minutes."]}}